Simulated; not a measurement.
{"formula": "Na2CdNiCl6", "space_group": "R3", "property": "effective masses", "method": {"name": "r²SCAN+U without spin–orbit coupling or phonons, as the bare bands' conductivity masses, averaged over each edge's carriers at 300 K", "program": "The DFT code and BoltzTraP2 26.3.1"}, "notes": ["A carrier's mass is the harmonic mean over directions.", "The distance to the next band is the least at one k-point, among the states within 0.1 eV of the edge.", "The moments are held in their order, which a real crystal may have lost at 300 K. Another order, even of nearly the same energy, can halve or double a heavy mass.", "These masses can depend strongly on the U, and with the same U two codes differed by a quarter in one of our tests. Real carriers in such a crystal may hop as small polarons, which are left out.", "The remaining notes are on the crystal's structure and ground state.", "In our tests on five chlorides and bromides, the gap in r²SCAN with a U was up to 1.5 eV too narrow.", "r²SCAN+U can choose the wrong magnetic order, or give one to a crystal that really has none."], "caution": "Some of these results are doubtful; see the notes after them.", "values": {"electron_mass_mₑ": 6.1, "electron_masses_by_direction_mₑ": {"in the ab plane": 4.2, "along c": 43}, "electron_density_of_states_mass_mₑ": 8.7, "effective_density_of_conduction_states_at_300_K_per_cm3": 6.4e+20, "distance_to_the_next_conduction_band_of_its_spin_eV": 0.02, "hole_mass_mₑ": 21, "hole_masses_by_direction_mₑ": {"in the ab plane": 20, "along c": 24}, "hole_density_of_states_mass_mₑ": 18, "effective_density_of_valence_states_at_300_K_per_cm3": 1.9e+21, "distance_to_the_next_valence_band_of_its_spin_eV": 0.0}, "structure": {"cell": {"a": 6.694, "c": 17.445}, "sites": [["Na", "3a", 0, 0, 0], ["Na", "3a", 0, 0, 0.4953], ["Cd", "3a", 0, 0, 0.2035], ["Ni", "3a", 0, 0, 0.6999], ["Cl", "9b", 0.008, 0.389, 0.442], ["Cl", "9b", 0.0602, 0.7025, 0.2811]], "relaxed_in": "r²SCAN+U (U = 2.4 eV on Ni)", "starting_structure": "a calculated one from the Alexandria database"}, "ground_state": {"method": "r²SCAN+U", "program": "dft", "energy_above_hull_meV_per_atom": 49, "magnetic_order": "antiferromagnetic"}, "notes_on_the_results": {"notes": ["The magnetic cell is twice as large as the crystal's primitive cell. That folds the bands, so the next band can be the same one, brought from another wavevector."], "on_the_method": {"known_error": "We have no test on magnets or on bands as narrow as its electrons' and holes', whose masses depend strongly on the functional and the U, and whose real carriers often hop as small polarons."}}, "run_times": {"this_property": ["r²SCAN+U single point with band energies, 5 runs (20 atoms, 108 k-points, spin-polarised): from 30 s (bands at 20 k-points) to 8.7 min (bands at 160 k-points) on 16 vCPUs (Intel Xeon), summing to 19 min.", "BoltzTraP2, band interpolation and Boltzmann transport (20 atoms, 26 bands, 170 irreducible k-points): 8 s on 4 vCPUs (AMD EPYC).", "Together these used 5.1 vCPU-hours."]}}